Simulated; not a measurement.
{"formula": "K3AgTe4", "space_group": "Immm", "property": "orbital make-up of the electronic states", "method": {"name": "r²SCAN+rVV10, with Löwdin's projections of the states", "program": "our DFT code", "known_error": "In our tests on 61 crystals, our DFT code and VASP agreed within 0.05 eV on a centre and 1 point on a share nine times in ten, but another choice of orbitals often changes a share by 10 to 60% of itself, and typically moves a centre by 0.1 eV, or by 0.3 for an early metal's d and 0.7 for a metal's p."}, "notes": ["Our DFT code projects the states on free atoms' orbitals, made orthogonal by Löwdin's method, and our own script averages over energy, so counts and shares are approximate.", "A shell's centre is the mean energy of the middle 80% of its filled states, over all its element's atoms, and its marks are the means around their 10% and 90% points. Its count includes its share of the bonds, so a formally empty shell has one too.", "Energies are from the Fermi level, and states are counted down to −12 eV, or −17 for K 3p, Te 5s and Te 5p. A shell may have gaps between its marks, so its centre is a mean and needn't be a level. Weight in a distant band can pull a mark far out, and the centre too.", "Densities of states are of both spins, and are converged to about 5%, except beside narrow peaks and in dips. Those at the Fermi level are averaged over about 0.1 eV, so beside a steep edge they take in its tail.", "The empty d shell of K isn't projected on, though those of Ca, Sr and Ba are. So the other atoms' figures take in part of that weight, and can read up to about a fifth higher than they would beside one of those three.", "The rest of the states lies in shells that aren't named, such as most elements' outer s, or in no orbital, as between the atoms. Most metals' empty p shells aren't projected on, so their neighbours' counts and shares take in part of that weight.", "These states are calculated without spin–orbit coupling, which would split Te 5p."], "structure": {"cell": {"a": 5.326, "b": 6.359, "c": 18.198}, "sites": [["K", "2a", 0, 0, 0], ["K", "4j", 0.5, 0, 0.2987], ["Ag", "2c", 0.5, 0.5, 0], ["Te", "8l", 0, 0.2622, 0.3799]], "relaxed_in": "r²SCAN+rVV10", "starting_structure": "a calculated one from the Alexandria database"}, "values": {"filled_shells": {"K 3p": {"electrons_per_atom": 6.0, "centre_eV": -14.35, "lower_mark_eV": -14.4, "upper_mark_eV": -14.3}, "Ag 4d": {"electrons_per_atom": 9.8, "centre_eV": -4.74, "lower_mark_eV": -5.4, "upper_mark_eV": -3.5}, "Te 5s": {"electrons_per_atom": 1.9, "centre_eV": -10.82, "lower_mark_eV": -11.8, "upper_mark_eV": -8.2}, "Te 5p": {"electrons_per_atom": 4.7, "centre_eV": -2.15, "lower_mark_eV": -4.6, "upper_mark_eV": -0.6}}, "states_at_the_fermi_level_per_eV_per_atom": 0.3, "mean_states_per_eV_per_atom_in_ranges_from_the_fermi_level": {"−1.5 to 0 eV": 0.47, "−0.3 to 0 eV": 0.29, "0 to 0.3 eV": 0.35, "0 to 1.5 eV": 0.16}, "shares_at_the_fermi_level_percent": {"Te 5p": 84, "Ag 4d": 8, "Te 5s": 4, "the rest": 4}, "states_at_the_fermi_level_per_eV_per_atom_of_its_element": {"Ag 4d": 0.18, "Te 5s": 0.022, "Te 5p": 0.5}}, "ground_state": {"method": "r²SCAN+rVV10", "program": "our DFT code", "energy_above_hull_meV_per_atom": 96, "magnetic_order": "none"}, "notes_on_the_results": {"notes": ["Within 1.5 eV of the Fermi level the density of states, per eV and atom and averaged over about 0.1 eV, is highest (0.83) at −0.75 eV. It stays above half of that from −1.08 to −0.33 eV. Within 1.5 eV of the Fermi level it is lowest (0.095) at +1.40 eV."]}, "run_times": {"this_property": ["Our DFT code, r²SCAN+rVV10 single point with density of states (8 atoms, 7×7×7 k-mesh, 13×13×13 k-mesh for the density of states): 88 s on 16 vCPUs (Intel Xeon)."]}}